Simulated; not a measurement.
{"formula": "EuCdPb", "space_group": "P6_3mc", "property": "magnetic ground state among collinear orders", "method": {"name": "r²SCAN", "program": "dft", "known_error": "On compounds whose moments are Eu's in our tests, it told rightly whether a magnet has a net moment or is an antiferromagnet in 40 of 65, gave a net moment to 25 of the 51 antiferromagnets, and gave moments to all 6 that have no magnetic order. Its competing phases and elements may have used one too. Put on one zero, their energies agreed within 0.13 meV per atom in nine of ten, but about one magnetic run in fifty ended in another state."}, "notes": ["The moments are spins alone, and a site's is that within a sphere whose radius is about 0.4 of its atom's shortest bond.", "The values with spin–orbit coupling rest on a further run, with no atom moved and the spins started along c. All the others leave it out.", "The polarisation is averaged over about 0.1 eV.", "Eu's filled 4f levels lie too high, and can add states of one spin at the Fermi level, so the polarisation may be far too large.", "r²SCAN puts Eu's filled 4f levels too high, which narrows the gap of a compound of divalent Eu or closes it, and its volume can be 5% too small.", "r²SCAN can choose the wrong magnetic order in a metal."], "caution": "Some of these results are doubtful; see the notes after them.", "structure": {"cell": {"a": 5.025, "c": 7.967}, "sites": [["Eu", "2a", 0, 0, 0], ["Cd", "2b", "1/3", "2/3", 0.2009], ["Pb", "2b", "1/3", "2/3", 0.7917]], "relaxed_in": "r²SCAN", "starting_structure": "a calculated one from the Materials Project"}, "values": {"magnetic_order": "ferromagnetic", "kind_of_order_is_decided_in_this_method": false, "net_moment_μB_per_formula_unit": 7.02, "magnetisation_T": 0.94, "site_moments_μB": {"Eu": 6.91, "Pb": -0.04}, "spin_polarisation_at_fermi_level_percent": 60, "with_spin_orbit": {"sizes_of_spin_moments_μB": {"Eu": 6.88}, "net_spin_moment_μB_per_formula_unit": 7.0}, "without_it_on_the_same_k_points": {"sizes_of_spin_moments_μB": {"Eu": 6.91}, "net_spin_moment_μB_per_formula_unit": 7.01}, "list_of_orders": [{"order": "parallel spins", "energy_meV_per_magnetic_atom": 0}, {"order": "spins opposed in none of the Eu–Eu pairs at 3.98 Å and 2/3 at 5.02 Å", "energy_meV_per_magnetic_atom": 0.9}, {"order": "spins opposed in half of the Eu–Eu pairs at 3.98 Å and none at 5.02 Å", "energy_meV_per_magnetic_atom": 6.1}, {"order": "spins opposed in half of the Eu–Eu pairs at 3.98 Å and 2/3 at 5.02 Å", "energy_meV_per_magnetic_atom": 10.9}, {"order": "spins opposed in all of the Eu–Eu pairs at 3.98 Å and 2/3 at 5.02 Å", "energy_meV_per_magnetic_atom": 14.4}]}, "ground_state": {"method": "r²SCAN", "program": "dft", "energy_above_hull_meV_per_atom": 0}, "notes_on_the_results": {"notes": ["By their coarse meshes of k-points, the list's energies can be several meV off.", "Learned potentials relaxed some other structures of this formula and put them higher, and DFT didn't calculate them, so one may still be lower.", "The magnetic order is undecided, since the lowest states are too close to rank with confidence. One of them has opposed spins and no net moment, and the values are for another.", "This is the lowest state found from six collinear starts. The list's distances and energies, per Eu, are from rougher runs with fewer k-points, on the structure relaxed from parallel spins. With the full k-points, and relaxed only where that promised a gain, the best other state lies 1.4 meV per Eu higher. The list leaves out further states, from +17.7 up.", "Spin–orbit coupling takes the ground state's density of states at the Fermi level from 0.13 to 0.20 per eV per atom."]}}